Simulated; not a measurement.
{"formula": "BaNi2Ir", "space_group": "R3m", "property": "magnetic ground state among collinear orders", "method": {"name": "r²SCAN", "program": "dft", "known_error": "On metals of V to Ni other than oxides and halides in our tests, it told rightly whether a magnet has a net moment or is an antiferromagnet in 82 of 96, made strong magnets' net moments 14% too large on average, and gave moments to 13 of 22 that have no magnetic order. Its competing phases and elements may have used any of our builds. Put on one zero, their energies agreed within 0.13 meV per atom in nine of ten, but about one magnetic run in fifty ended in another state."}, "notes": ["The moments are spins alone, and a site's is that within a sphere whose radius is about 0.4 of its atom's shortest bond.", "A label such as Ni1 counts that element's sites, in the structure's order.", "The values with spin–orbit coupling rest on a further run, with no atom moved and the spins started along c. All the others leave it out.", "Moments that are too large can reverse the polarisation's sign, as they do in iron.", "In our tests r²SCAN made most magnetic metals' net moments too large, a few by over half. A weak moment can be several times too large, and even a large one may not be real."], "caution": "Some of these results are doubtful; see the notes after them.", "values": {"magnetic_order": "ferromagnetic", "kind_of_order_is_decided_in_this_method": false, "net_moment_μB_per_formula_unit": 0.74, "magnetisation_T": 0.1, "site_moments_μB": {"Ni1": 0.23, "Ni2": 0.36, "Ir": 0.26}, "spin_polarisation_at_fermi_level_percent": -59, "with_spin_orbit": {"sizes_of_spin_moments_μB": {"Ni": 0.33, "Ir": 0.29}, "net_spin_moment_μB_per_formula_unit": 0.84}, "without_it_on_the_same_k_points": {"sizes_of_spin_moments_μB": {"Ni": {"from": 0.25, "to": 0.37}, "Ir": 0.27}, "net_spin_moment_μB_per_formula_unit": 0.78}, "list_of_orders": [{"order": "spins opposed in none of the Ni1–Ni2 pairs at 2.44 Å and all at 5.28 Å", "energy_meV_per_magnetic_atom": 0.0}, {"order": "parallel spins", "energy_meV_per_magnetic_atom": 0}, {"order": "spins opposed in 2/3 of the Ni1–Ni2 pairs at 2.44 Å and all at 5.28 Å (0.2 μB on Ni and no moment on Ir)", "energy_meV_per_magnetic_atom": 9.5}, {"order": "spins opposed in 2/3 of the Ni1–Ni2 pairs at 2.44 Å and none at 5.28 Å (no moment on Ir)", "energy_meV_per_magnetic_atom": 11.1}]}, "structure": {"cell": {"a": 4.203, "c": 16.512}, "sites": [["Ba", "3a", 0, 0, 0], ["Ni", "3a", 0, 0, 0.1759], ["Ni", "3a", 0, 0, 0.4957], ["Ir", "3a", 0, 0, 0.8192]], "relaxed_in": "r²SCAN", "starting_structure": "a calculated one from the Alexandria database"}, "ground_state": {"method": "r²SCAN", "program": "dft", "energy_above_hull_meV_per_atom": 43}, "notes_on_the_results": {"notes": ["By their coarse meshes of k-points, the list's energies can be several meV off.", "The polarisation is averaged over about 0.1 eV, and is negative since it favours the minority spin.", "Another structure of this formula, one from Alexandria in space group R-3m, lies 17 meV per atom below the crystal.", "The magnetic order is undecided, since the lowest states are too close to rank with confidence. One of them has opposed spins and no net moment, and the values are for another. DFT often gives a metal weak moments that the real one lacks, so this one's may not be real.", "This is the lowest state found from 17 collinear starts. The list's distances and energies, per Ni or Ir atom, are from rougher runs with fewer k-points, on the structure relaxed from parallel spins. With the two compared states relaxed and with the full k-points, the best other state lies 0.2 meV per Ni or Ir atom higher. The list leaves out the state without moments, which lies at +12.6.", "Spin–orbit coupling takes the ground state's density of states at the Fermi level from 0.82 to 0.60 per eV per atom. So large a change may come from a sharp peak, and is then unreliable."]}}